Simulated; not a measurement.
{"material": "amorphous SiO₂/largely crystalline HfO₂ with an oxide layer of C, at 3.6×10¹⁴ cations/cm²", "family": "thinner and thicker dipole layers between amorphous silica and largely crystalline hafnia", "design": {"dopant": "C", "codopant": null, "share": 50, "cations": 4}, "added_cations_1e14_per_cm2": {"C": 3.63}, "method": "Learned potentials made this structure. NEP89 quenched the two films, and PET-MAD relaxed them, and then, with every mass set to 25 u, melted the middle of the stack at 5000 K, held it at 3200 K for 4.5 ps, cooled it to 1400 K in 9 ps and then to 100 K, and relaxed it. r²SCAN at 500 eV (PAW, Γ point, dipole correction) then relaxed it for up to 12 steps, towards 0.12 eV/Å. Atoms tagged 0 stayed where the potentials put them, and those tagged 2 moved as one body. The undoped stacks' and crystalline oxides' values were calculated beforehand in the DFT code, with the same PAW files. A threshold shift is the vacuum step of a blank, which is the same stack with a layer of HfO₂, less this stack's. In trials with C alone, at eight cations a cell, no chain of bonds joined the silica to the hafnia in 12 of 16 cells. The shift of such a cell is that of two separate faces with the oxide between them, and not of a bonded gate stack. About half of the carbon was free CO₂. The blank's layer has as many cations as this one. What HSE06 adds to the blank is taken from a blank with eight. No cell was tested for whether bonds still join the silica to the hafnia.", "check_against_measurements": "At this dose the method failed its check. With La, Al and Y, mean shifts from the blank were 0.165 V off, where predicting no shift gives 0.166, though the three came out in the measured order. From the stack with no layer, which wasn't the check's zero, they were 0.05 V off. The measured values were interpolated or scaled from other doses, and the other elements and quantities are unchecked at this one. No measured shift was compared for C.", "limits": "There is no silicon channel, gate metal or fixed charge, and the layer was put at the interface by hand. The potentials have no explicit long-range electrostatics. PET-MAD's energies favour large dipoles more than r²SCAN's do, so it probably exaggerates differences between layers. The slab's free faces can set its gap. The melt's height is fixed by an assumed volume for each oxide, which the added thickness mostly repeats.", "note": "This is one small glass. Its step scatters from glass to glass by 0.6 to 1.2 V, depending on the layer, so only the mean of many is a prediction. A state's shares are as the DFT code divides it among the atoms, and another division would give other shares.", "zero_of_the_shifts": "The blank only adds HfO₂ to HfO₂, which should shift nothing, yet its vacuum step lies 0.21 ± 0.05 V from that of the stack with no layer, for an unknown cause. So the zero of these shifts is unsure by about that much, and those from the blank were mostly more negative than the measured ones.", "r2SCAN": {"vacuum_step_hafnia_less_silica_eV": -1.97, "slab_gap_eV": 4.293, "highest_filled_state_shares": {"O": 0.95, "Si": 0.02, "Hf": 0.03, "C": 0.0}, "lowest_empty_state_shares": {"O": 0.39, "Si": 0.0, "Hf": 0.61, "C": 0.01}, "threshold_shift_V": 0.371, "largest_force_left_eV_per_angstrom": 0.205, "dopants": {"C": {"effective_coordination_number": 2.48, "oxygen_bond_angstrom": 1.22, "share_of_its_oxygens_on_Si": 0.0, "share_of_its_oxygens_on_Hf": 0.7}}, "Si_O_Si_bridges": 45, "oxygens_on_one_Si": 6, "O_O_bonds": 0}, "structure_from_the_learned_potentials": {"cell_angstrom": [10.5, 10.5, 29.0], "elements": "O O Si O O Si O Si Si O O O Si O O O O O O O O O O Si O O O O O Si Si O Si Si O O O O Si O O O O Si Si O Si Si Si O O Si Si O Si O O O Si O O O Si O Si O O Si O O O Si O O Hf O O O Hf O Hf O O O O O O Hf O O Hf O O O O O Hf O Hf O Hf O Hf O Hf Hf O Hf Hf Hf O Hf O O Hf O O Hf O Hf O Hf O O O O O O O O Hf Hf O Hf O O O O Hf O Hf O O O O C O C C O C O O O O O", "tags": "101110010000011110111100011001100101111000100010100000101101001000011010121221211211122112111121122211222212222121212122112212211112111222211212111111111111", "positions_angstrom": [[6.687, 7.041, 11.257], [4.267, 9.809, 9.008], [2.059, 1.118, 11.393], [0.263, 2.986, 13.659], [0.624, 1.905, 11.272], [1.011, 0.326, 6.961], [6.202, 9.382, 7.088], [7.608, 0.112, 12.42], [4.406, 6.244, 7.43], [1.91, 1.123, 5.859], [3.037, 5.492, 7.82], [6.726, 3.792, 5.4], [10.164, 8.204, 6.848], [1.205, 6.568, 10.099], [8.94, 0.596, 13.207], [2.621, 1.415, 12.857], [8.842, 3.248, 11.733], [7.624, 4.59, 7.818], [2.005, 10.024, 10.864], [6.586, 10.138, 13.603], [0.563, 4.589, 11.664], [3.058, 1.472, 10.119], [8.337, 10.475, 8.078], [10.288, 6.881, 9.39], [7.386, 8.302, 9.127], [1.977, 4.077, 9.587], [7.982, 9.363, 11.464], [5.408, 3.419, 7.682], [9.9, 5.67, 8.384], [3.842, 8.204, 14.135], [6.623, 8.866, 14.675], [10.489, 1.35, 7.666], [3.357, 1.663, 6.386], [1.75, 5.19, 10.749], [8.288, 2.269, 6.746], [3.02, 5.508, 11.682], [4.709, 8.147, 12.717], [5.299, 5.587, 12.978], [7.828, 7.988, 10.629], [9.252, 4.658, 5.896], [2.946, 2.609, 7.667], [0.332, 9.541, 6.235], [3.219, 6.67, 14.136], [2.288, 4.052, 7.995], [7.985, 3.82, 6.428], [8.599, 2.178, 9.382], [7.753, 2.63, 10.681], [4.647, 9.438, 7.467], [2.847, 10.457, 9.493], [0.233, 6.815, 6.213], [1.908, 10.267, 8.185], [6.268, 4.406, 8.671], [8.918, 1.454, 7.985], [4.84, 5.424, 6.064], [3.671, 5.4, 13.181], [10.433, 8.205, 8.462], [0.833, 0.924, 15.162], [6.634, 3.709, 10.116], [7.622, 9.087, 7.742], [9.207, 7.146, 10.562], [4.16, 0.255, 6.614], [5.475, 5.844, 8.638], [10.444, 3.166, 12.045], [4.175, 7.852, 7.22], [10.364, 5.351, 6.852], [8.543, 8.26, 6.689], [1.026, 4.237, 6.994], [5.93, 7.051, 12.668], [7.015, 7.522, 13.808], [4.233, 2.712, 5.47], [7.077, 1.367, 11.488], [5.255, 3.833, 6.085], [0.58, 4.243, 20.076], [6.668, 0.764, 23.54], [6.854, 2.406, 19.355], [6.671, 4.263, 23.55], [1.417, 0.762, 23.54], [0.414, 0.712, 19.893], [2.712, 9.504, 23.171], [5.447, 7.823, 19.945], [6.114, 5.984, 19.266], [9.438, 2.512, 21.781], [7.88, 8.558, 18.568], [8.726, 1.198, 16.369], [4.874, 6.316, 17.841], [9.109, 7.764, 23.592], [6.716, 6.01, 21.588], [4.256, 1.114, 17.899], [5.69, 4.178, 19.92], [6.713, 9.514, 21.583], [1.039, 6.079, 19.414], [0.191, 9.57, 17.525], [5.701, 3.582, 15.249], [7.922, 3.34, 14.648], [6.717, 2.52, 21.586], [2.664, 10.113, 18.151], [9.568, 1.628, 14.704], [1.465, 6.008, 21.588], [2.715, 2.508, 23.174], [6.669, 7.765, 23.541], [8.699, 9.958, 17.356], [8.58, 3.731, 18.955], [7.964, 9.51, 23.166], [4.185, 9.506, 21.781], [0.051, 0.762, 22.066], [7.965, 2.51, 23.17], [2.778, 9.385, 14.296], [7.965, 6.01, 23.173], [2.713, 6.005, 23.175], [0.05, 7.76, 22.067], [3.858, 7.758, 23.598], [6.53, 9.578, 19.49], [3.863, 4.256, 23.6], [3.252, 1.206, 16.061], [5.299, 7.758, 22.07], [0.046, 7.765, 19.937], [4.187, 6.008, 21.787], [2.33, 2.404, 14.532], [1.416, 7.757, 23.543], [0.054, 4.261, 22.071], [2.631, 8.082, 16.496], [1.178, 9.368, 19.334], [9.109, 0.758, 23.591], [9.436, 9.512, 21.775], [7.629, 5.518, 18.054], [3.857, 0.752, 23.593], [1.467, 2.518, 21.587], [7.871, 0.634, 18.934], [0.758, 3.11, 17.594], [5.46, 0.894, 19.944], [3.932, 8.037, 17.896], [5.304, 4.26, 22.074], [1.855, 5.074, 17.78], [1.28, 2.466, 19.473], [0.166, 8.639, 14.928], [4.189, 2.51, 21.787], [1.463, 9.509, 21.584], [9.112, 4.259, 23.594], [5.298, 0.758, 22.068], [7.704, 9.134, 15.823], [1.952, 9.918, 16.065], [1.42, 4.26, 23.548], [2.47, 7.62, 19.244], [9.437, 6.011, 21.784], [3.109, 2.272, 19.003], [1.466, 4.068, 17.07], [9.787, 5.558, 18.34], [8.706, 4.916, 18.469], [10.49, 7.541, 14.571], [5.192, 9.702, 17.937], [6.798, 3.461, 14.962], [1.784, 3.984, 15.863], [10.286, 6.467, 14.223], [3.323, 3.958, 13.786], [5.822, 2.304, 17.727], [5.092, 8.537, 15.229]]}, "structure_after_r2SCAN": {"cell_angstrom": [10.5, 10.5, 29.0], "elements": "O O Si O O Si O Si Si O O O Si O O O O O O O O O O Si O O O O O Si Si O Si Si O O O O Si O O O O Si Si O Si Si Si O O Si Si O Si O O O Si O O O Si O Si O O Si O O O Si O O Hf O O O Hf O Hf O O O O O O Hf O O Hf O O O O O Hf O Hf O Hf O Hf O Hf Hf O Hf Hf Hf O Hf O O Hf O O Hf O Hf O Hf O O O O O O O O Hf Hf O Hf O O O O Hf O Hf O O O O C O C C O C O O O O O", "tags": "101110010000011110111100011001100101111000100010100000101101001000011010121221211211122112111121122211222212222121212122112212211112111222211212111111111111", "positions_angstrom": [[6.631, 6.995, 11.22], [4.267, 9.809, 9.008], [1.952, 1.029, 11.361], [0.168, 2.932, 13.61], [0.525, 1.831, 11.234], [1.011, 0.326, 6.961], [6.202, 9.382, 7.088], [7.403, 0.083, 12.354], [4.406, 6.244, 7.43], [1.91, 1.123, 5.859], [3.037, 5.492, 7.82], [6.726, 3.792, 5.4], [10.164, 8.204, 6.848], [1.19, 6.541, 10.12], [8.604, 0.652, 13.282], [2.473, 1.269, 12.846], [8.73, 3.152, 11.764], [7.624, 4.59, 7.818], [1.949, 9.951, 10.812], [6.243, 10.098, 13.387], [0.421, 4.523, 11.578], [3.002, 1.434, 10.146], [8.337, 10.475, 8.078], [10.288, 6.881, 9.39], [7.386, 8.302, 9.127], [1.92, 4.033, 9.562], [7.935, 9.311, 11.5], [5.408, 3.419, 7.682], [9.9, 5.67, 8.384], [3.546, 8.063, 13.926], [6.243, 8.888, 14.513], [10.489, 1.35, 7.666], [3.357, 1.663, 6.386], [1.66, 5.117, 10.728], [8.288, 2.269, 6.746], [2.929, 5.309, 11.679], [4.45, 7.972, 12.528], [5.201, 5.472, 12.902], [7.792, 7.953, 10.63], [9.252, 4.658, 5.896], [2.946, 2.609, 7.667], [0.332, 9.541, 6.235], [3.074, 6.492, 14.07], [2.288, 4.052, 7.995], [7.985, 3.82, 6.428], [8.599, 2.178, 9.382], [7.682, 2.582, 10.646], [4.647, 9.438, 7.467], [2.838, 10.429, 9.491], [0.233, 6.815, 6.213], [1.908, 10.267, 8.185], [6.268, 4.406, 8.671], [8.918, 1.454, 7.985], [4.84, 5.424, 6.064], [3.59, 5.218, 13.165], [10.433, 8.205, 8.462], [0.495, 0.837, 15.07], [6.604, 3.701, 10.107], [7.622, 9.087, 7.742], [9.187, 7.133, 10.556], [4.16, 0.255, 6.614], [5.475, 5.844, 8.638], [10.342, 3.095, 12.002], [4.175, 7.852, 7.22], [10.364, 5.351, 6.852], [8.543, 8.26, 6.689], [1.026, 4.237, 6.994], [5.751, 6.964, 12.563], [6.732, 7.514, 13.758], [4.233, 2.712, 5.47], [6.951, 1.295, 11.343], [5.255, 3.833, 6.085], [-0.09, 4.113, 19.897], [6.014, 0.633, 23.363], [6.211, 2.315, 19.188], [6.017, 4.133, 23.373], [0.763, 0.631, 23.364], [-0.25, 0.569, 19.699], [2.058, 9.374, 22.994], [4.842, 7.705, 19.767], [5.467, 5.839, 19.122], [8.784, 2.381, 21.604], [7.402, 8.527, 18.438], [8.433, 1.248, 16.348], [4.236, 6.15, 17.712], [8.456, 7.633, 23.416], [6.062, 5.88, 21.411], [3.679, 0.938, 17.821], [5.025, 4.044, 19.764], [6.059, 9.383, 21.406], [0.389, 5.954, 19.257], [-0.334, 9.423, 17.35], [5.812, 4.25, 15.486], [7.926, 3.646, 14.733], [6.063, 2.39, 21.409], [2.133, 9.913, 18.024], [9.3, 1.721, 14.709], [0.811, 5.877, 21.411], [2.061, 2.377, 22.997], [6.015, 7.634, 23.364], [8.219, 9.97, 17.246], [7.929, 3.643, 18.777], [7.31, 9.38, 22.99], [3.531, 9.376, 21.604], [-0.603, 0.631, 21.89], [7.311, 2.379, 22.994], [2.361, 9.137, 14.072], [7.311, 5.88, 22.996], [2.06, 5.875, 22.999], [-0.604, 7.63, 21.89], [3.204, 7.627, 23.421], [5.977, 9.458, 19.302], [3.209, 4.125, 23.423], [2.896, 0.935, 15.908], [4.645, 7.627, 21.893], [-0.587, 7.648, 19.766], [3.533, 5.878, 21.61], [2.13, 2.286, 14.47], [0.763, 7.627, 23.366], [-0.6, 4.13, 21.894], [2.138, 7.907, 16.341], [0.584, 9.228, 19.154], [8.456, 0.628, 23.415], [8.782, 9.381, 21.598], [7.005, 5.463, 17.912], [3.204, 0.622, 23.417], [0.813, 2.387, 21.41], [7.254, 0.586, 18.79], [0.182, 3.071, 17.355], [4.817, 0.764, 19.764], [3.341, 7.896, 17.819], [4.65, 4.13, 21.898], [1.314, 4.993, 17.68], [0.577, 2.336, 19.265], [-0.282, 8.503, 14.708], [3.536, 2.38, 21.61], [0.809, 9.378, 21.407], [8.459, 4.128, 23.417], [4.645, 0.628, 21.891], [7.242, 9.242, 15.704], [1.547, 9.737, 15.818], [0.766, 4.13, 23.372], [1.838, 7.467, 19.114], [8.784, 5.88, 21.607], [2.398, 2.097, 18.81], [1.043, 3.963, 16.955], [9.169, 5.439, 18.135], [8.074, 4.829, 18.293], [10.156, 7.359, 14.461], [4.65, 9.54, 17.773], [6.851, 3.944, 15.114], [1.624, 3.806, 15.861], [10.064, 6.238, 14.218], [3.282, 3.784, 13.818], [5.189, 2.197, 17.569], [4.714, 8.554, 15.014]]}, "run_times": ["melt and quench of 2 cells with the learned potential PET-MAD, 64 runs (156 atoms): 2,138 to 4,787 s each on 4 vCPUs (AMD EPYC, Intel Xeon).", "r²SCAN relaxation, 121 runs (156 atoms): 128 to 679 s each on 16 vCPUs (AMD EPYC, Intel Xeon).", "HSE06 single point, 3 runs (156 atoms): 426 to 552 s each on 16 vCPUs (AMD EPYC)."]}